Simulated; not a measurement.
{"formula": "C16H12FIO2S", "space_group": "P-1", "property": "electric field gradients and quadrupole couplings", "method": {"name": "r²SCAN+rVV10", "program": "dft", "known_error": "In our tests on 74 crystals, 83 quadrupole couplings of various elements lay typically 10% from the measured ones, and within 25% four times in five, though small ones can be far off."}, "notes": ["The gradients are for atoms at rest. Vzz is the tensor's principal value of largest size. A coupling is the size of eQVzz/h, for the isotope's tabulated quadrupole moment Q (Stone, IAEA, INDC(NDS)-0833, 2021). A site's number counts its element's sites in the structure's order.", "Spin–orbit coupling is left out, which can move the gradients at and beside I. In our tests it moved some heavy elements' by next to nothing, and Bi's in Bi₂Se₃ by over half.", "Our tests had no ²H. Where water or a CH₃, NH₃ or NH₄ group turns, a measured coupling is an average, and can be far smaller.", "The remaining notes are on the crystal's structure and ground state.", "In a crystal of molecules, the gap in r²SCAN+rVV10 was typically 35 to 45% narrower than by G₀W₀ in our tests."], "caution": "Some of these results are doubtful; see the notes after them.", "values": {"sites": {"C1": {"Vzz_1e21_V_per_m2": 1.15, "asymmetry": 0.31}, "C2": {"Vzz_1e21_V_per_m2": 1.12, "asymmetry": 0.71}, "C3": {"Vzz_1e21_V_per_m2": -3.62, "asymmetry": 0.36}, "C4": {"Vzz_1e21_V_per_m2": -2.13, "asymmetry": 0.37}, "C5": {"Vzz_1e21_V_per_m2": 3.38, "asymmetry": 0.37}, "C6": {"Vzz_1e21_V_per_m2": 2.72, "asymmetry": 0.04}, "C7": {"Vzz_1e21_V_per_m2": 1.88, "asymmetry": 0.67}, "C8": {"Vzz_1e21_V_per_m2": 2.2, "asymmetry": 0.5}, "C9": {"Vzz_1e21_V_per_m2": 2.53, "asymmetry": 0.2}, "C10": {"Vzz_1e21_V_per_m2": -3.37, "asymmetry": 0.89}, "C11": {"Vzz_1e21_V_per_m2": 2.23, "asymmetry": 0.15}, "C12": {"Vzz_1e21_V_per_m2": -4.47, "asymmetry": 0.79}, "C13": {"Vzz_1e21_V_per_m2": -3.0, "asymmetry": 0.67}, "C14": {"Vzz_1e21_V_per_m2": 2.54, "asymmetry": 0.18}, "C15": {"Vzz_1e21_V_per_m2": 2.05, "asymmetry": 0.21}, "C16": {"Vzz_1e21_V_per_m2": 1.15, "asymmetry": 0.38}, "H1": {"Vzz_1e21_V_per_m2": 2.75, "asymmetry": 0.04, "isotope": "2H", "quadrupole_coupling_size_MHz": 0.19, "highest_NQR_line_MHz": 0.144}, "H2": {"Vzz_1e21_V_per_m2": 2.79, "asymmetry": 0.04, "isotope": "2H", "quadrupole_coupling_size_MHz": 0.193, "highest_NQR_line_MHz": 0.147}, "H3": {"Vzz_1e21_V_per_m2": 2.69, "asymmetry": 0.04, "isotope": "2H", "quadrupole_coupling_size_MHz": 0.186, "highest_NQR_line_MHz": 0.141}, "H4": {"Vzz_1e21_V_per_m2": 2.72, "asymmetry": 0.03, "isotope": "2H", "quadrupole_coupling_size_MHz": 0.188, "highest_NQR_line_MHz": 0.142}, "H5": {"Vzz_1e21_V_per_m2": 2.83, "asymmetry": 0.07, "isotope": "2H", "quadrupole_coupling_size_MHz": 0.195, "highest_NQR_line_MHz": 0.15}, "H6": {"Vzz_1e21_V_per_m2": 2.75, "asymmetry": 0.07, "isotope": "2H", "quadrupole_coupling_size_MHz": 0.19, "highest_NQR_line_MHz": 0.146}, "H7": {"Vzz_1e21_V_per_m2": 2.82, "asymmetry": 0.05, "isotope": "2H", "quadrupole_coupling_size_MHz": 0.195, "highest_NQR_line_MHz": 0.149}, "H8": {"Vzz_1e21_V_per_m2": 2.89, "asymmetry": 0.06, "isotope": "2H", "quadrupole_coupling_size_MHz": 0.2, "highest_NQR_line_MHz": 0.153}, "H9": {"Vzz_1e21_V_per_m2": 2.65, "asymmetry": 0.03, "isotope": "2H", "quadrupole_coupling_size_MHz": 0.183, "highest_NQR_line_MHz": 0.139}, "H10": {"Vzz_1e21_V_per_m2": 2.87, "asymmetry": 0.09, "isotope": "2H", "quadrupole_coupling_size_MHz": 0.198, "highest_NQR_line_MHz": 0.153}, "H11": {"Vzz_1e21_V_per_m2": 2.82, "asymmetry": 0.04, "isotope": "2H", "quadrupole_coupling_size_MHz": 0.195, "highest_NQR_line_MHz": 0.148}, "H12": {"Vzz_1e21_V_per_m2": 2.75, "asymmetry": 0.04, "isotope": "2H", "quadrupole_coupling_size_MHz": 0.19, "highest_NQR_line_MHz": 0.144}, "O1": {"Vzz_1e21_V_per_m2": 16.6, "asymmetry": 0.24, "isotope": "17O", "quadrupole_coupling_size_MHz": 10.3, "highest_NQR_line_MHz": 3.05}, "O2": {"Vzz_1e21_V_per_m2": 14.3, "asymmetry": 0.31, "isotope": "17O", "quadrupole_coupling_size_MHz": 8.83, "highest_NQR_line_MHz": 2.6}, "S": {"Vzz_1e21_V_per_m2": -19.6, "asymmetry": 0.17, "isotope": "33S", "quadrupole_coupling_size_MHz": 32.9, "highest_NQR_line_MHz": 16.5}, "I": {"Vzz_1e21_V_per_m2": 106, "asymmetry": 0.09, "Vzz_axis": "towards a neighbouring C", "isotope": "127I", "quadrupole_coupling_size_MHz": 1771, "highest_NQR_line_MHz": 530}, "F": {"Vzz_1e21_V_per_m2": 27.3, "asymmetry": 0.17}}}, "structure": {"cell": {"a": 8.855, "b": 9.167, "c": 10.116, "alpha": 70.74, "beta": 79.7, "gamma": 70.01}, "sites": [["C", "2i", 0.0319, 0.0504, 0.1813], ["C", "2i", 0.0882, 0.1836, 0.3506], ["C", "2i", 0.1017, 0.0588, 0.2994], ["C", "2i", 0.1105, 0.4813, 0.2034], ["C", "2i", 0.1483, 0.5742, 0.269], ["C", "2i", 0.1781, 0.4714, 0.0701], ["C", "2i", 0.1878, 0.1185, 0.4673], ["C", "2i", 0.2225, 0.1807, 0.5633], ["C", "2i", 0.258, 0.658, 0.2005], ["C", "2i", 0.2569, 0.954, 0.4763], ["C", "2i", 0.2854, 0.5574, 0.0001], ["C", "2i", 0.3222, 0.6489, 0.0674], ["C", "2i", 0.327, 0.0703, 0.6632], ["C", "2i", 0.3642, 0.8429, 0.5739], ["C", "2i", 0.3978, 0.9067, 0.669], ["C", "2i", 0.4402, 0.6698, 0.575], ["H", "2i", 0.0205, 0.0492, 0.7848], ["H", "2i", 0.0613, 0.836, 0.8597], ["H", "2i", 0.095, 0.5799, 0.373], ["H", "2i", 0.1248, 0.0297, 0.0963], ["H", "2i", 0.1473, 0.398, 0.0204], ["H", "2i", 0.1711, 0.3071, 0.5604], ["H", "2i", 0.2928, 0.7292, 0.2494], ["H", "2i", 0.3383, 0.5546, 0.8955], ["H", "2i", 0.3506, 0.6148, 0.5696], ["H", "2i", 0.4808, 0.827, 0.7482], ["H", "2i", 0.5052, 0.5996, 0.6689], ["H", "2i", 0.4728, 0.3395, 0.5158], ["O", "2i", 0.1118, 0.5584, 0.5874], ["O", "2i", 0.2046, 0.9184, 0.3742], ["S", "2i", 0.0395, 0.6182, 0.7123], ["I", "2i", 0.3814, 0.1503, 0.817], ["F", "2i", 0.4254, 0.7341, -0.0001]], "relaxed_in": "r²SCAN+rVV10", "starting_structure": "a measured one from the Crystallography Open Database"}, "ground_state": {"method": "r²SCAN+rVV10", "program": "dft", "energy_above_hull_meV_per_atom": 249, "magnetic_order": "none"}, "notes_on_the_results": {"notes": ["By Löwdin's projections, I's p orbital along the axis of Vzz holds 1.11 electrons, and the two across it 1.95 each on average. These counts move charge from anions to cations, so they compare only between sites with like neighbours, and to about 0.03 electron. In our tests such counts followed large changes of a gradient, but not always those of about 10%.", "Where the asymmetry is near 1, Vzz's sign and axis say little."]}, "run_times": {"this_property": ["r²SCAN+rVV10 single point with electric field gradients (66 atoms, 60 k-points): 56 s on 16 vCPUs (Intel Xeon).", "r²SCAN+rVV10 single point (66 atoms, 60 k-points): 31 s on 16 vCPUs (AMD EPYC).", "Together these used 23 vCPU-minutes."]}}